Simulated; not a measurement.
{"formula": "AgF", "space_group": "P-6m2", "property": "band gap", "method": {"name": "HSE06, without phonons or spin–orbit coupling, but for the values that name the coupling", "program": "dft", "known_error": "In our tests on 80 compounds of Cu or Ag, HSE06 missed the measured gap by 0.35 eV on average, and was usually too narrow."}, "notes": ["The change that spin–orbit coupling makes to the gap is from HSE06 made self-consistent with it."], "values": {"band_gap_eV": 1.45, "gap_type": "indirect", "valence_top_at": "K", "conduction_bottom_at": "Γ", "least_direct_gap_eV": 2.59, "least_direct_gap_at": "Γ", "band_gap_with_spin_orbit_eV": 1.34, "least_direct_gap_with_spin_orbit_eV": 2.44}, "measured": ["Measured on AgF (Fm-3m): band gap 2.8 eV.", "Measured on AgF (rocksalt, Fm-3m): band gap 2.8 eV (indirect).", "Measured on AgF (Fm-3m): smallest direct gap 4.63 eV (single crystal, direct transition at zone centre)."], "structure": {"cell": {"a": 3.14, "c": 3.323}, "sites": [["Ag", "1a", 0, 0, 0], ["F", "1d", "1/3", "2/3", 0.5]], "relaxed_in": "r²SCAN", "starting_structure": "a calculated one from the Open Quantum Materials Database"}, "ground_state": {"method": "r²SCAN", "program": "dft", "energy_above_hull_meV_per_atom": 15, "band_gap_eV": 0.16, "magnetic_order": "none"}, "notes_on_the_results": {"notes": ["The remaining notes are on the crystal's structure and ground state.", "The crystal lies 15 meV per atom above another structure of this formula, one from our own calculations in space group P6_3/mmc."]}, "run_times": {"this_property": ["HSE06 single point with band energies (2 atoms, 648 k-points, bands at 3 k-points): 9 s on 16 vCPUs (Intel Xeon).", "r²SCAN+SOC single point with band energies (2 atoms, 8×8×8 k-mesh, with a search for the band edges over many further k-points): 4 s on 4 vCPUs (AMD EPYC).", "HSE06+SOC single point (2 atoms, 648 k-points): 18 s on 16 vCPUs (Intel Xeon).", "Together these used 7.5 vCPU-minutes."]}}